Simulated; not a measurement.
{"subject": "Diffusion of one Ir adatom at a B step (with a triangular microfacet), with Mn in every second site of its edge, of Ir(111)", "series": ["Ir adatoms at a B step (with a triangular microfacet) of Ir(111), with a solute in its edge, in which the solute changes"], "substrate": "The cell has Ir₉₄Mn₂ and one adatom, in 10.83 × 12.70 Å at 90°, and is 24.9 Å high. It was cut from the fcc crystal (a = 3.830 Å in PBEsol), with close-packed rows along x, and its lowest 48 atoms are held. The slab is the vicinal (3 3 2) face, whose straight steps have no kinks and lie only five or six rows apart. The added element's arrangement is a chosen model, and wasn't compared with others, such as mixed, clustered or misfitted ones. In PBEsol the slab's moments of over 0.3 μB are all parallel. The clean slab was relaxed in each semilocal method, also from one random shake, which found nothing lower by over 0.02 eV. No other reconstruction was tried, whatever the real face does.", "method": {"PBEsol": "Plane-wave PAW in the DFT code, with a cutoff of 420 eV (the middle of a smooth one), 3 × 3 k-points centred on Γ, Gaussian smearing of 0.15 eV extrapolated to zero, and a dipole correction. Spin is collinear, with a free moment. Each site and saddle is converged to 0.03 eV/Å on DFT's own forces, and each saddle's DFT curvature along its path is negative or nearly zero, unless a doubt says otherwise. Forces had an SCF tolerance of 1e-6 eV an atom, which is looser than the default. Each energy had the default, and the program's search for lower electronic states. In a magnetic slab that search keeps the order of the slab's moments.", "r²SCAN+rVV10": "Converged in the same way at its own lattice constant (+0.1%), with a cutoff of 570 eV. Its points began at PBEsol's, and it had no search of its own for other sites or paths.", "RPBE": "Converged in the same way at its own lattice constant (+1.5%), with a cutoff of 420 eV. Its points began at PBEsol's, and it had no search of its own for other sites or paths.", "search": "The learned potential PET-OMat-S v1.0.0 and then PET-OMAD-S v1.0.0, corrected to this case's 139 PBEsol points, proposed the structures. From 23 unlike places it found 9 sites and traced 8 paths between sites, and 5 exchanges with one surface atom, of which DFT followed the lowest if it came within about 0.6 eV of the hops. Every energy here is DFT's, but which sites a saddle joins, and the stability of each point in other directions, rest on that corrected potential.", "left_out": "The energies have no zero-point or thermal part, and no spin–orbit coupling. The cell is neutral, and the surface has no defects but those named."}, "known_errors": ["Against 5 measured barriers along steps, r²SCAN+rVV10's median error is 35% (0.27 eV), and against 10 measured Ehrlich–Schwoebel barriers it is 0.15 eV (120% of their mean size), with 0.68 eV the worst. PBEsol's are 39% and 136%, and RPBE's 30% and 98%. Always guessing the median measured value would err by 18% and 0.05 eV (44%), so both miss our marks. It was noticed afterwards that one measured descent probably counts from a trap at the step's brink. Counted so, r²SCAN+rVV10's median error falls to 0.10 eV (85%), which still misses. Real steps have kinks, at which descent can be easier. On flat faces, mostly of metals, r²SCAN+rVV10's barriers have a median error of 26% against 87 measurements, which misses our mark of 20%.", "Against 26 measured adsorption energies of metal atoms, nearly all on metals, r²SCAN+rVV10's median error is 26% (0.53 eV; always guessing the measured median gives 15%), and it binds too strongly in 21. That misses our mark of 10%.", "A harder search from other starts, begun on another potential, was made for 7 random cases of this sort (1 slower one had not ended, and may do worse). It changed none of 27 barriers by over 0.03 eV, and 1 more had a value in only one of the searches. Rearranged structures are only met by chance, and it met one over 0.1 eV below the usual search's lowest in none of those cases.", "In 4 random cases at steps, one more layer with a finer k-mesh and more vacuum changed barriers by a mean of 0.02 eV (4% of their mean size) and at most 0.05 eV, and adsorption energies by a mean of 0.01 eV (1% or less of their mean size) and at most 0.01 eV. It changed one case's Ehrlich–Schwoebel barriers by more, from +0.09 to -0.06 eV by a hop, and from -0.07 to -0.16 by exchange. Wider terraces weren't tried. "], "meanings": "An adsorption energy is from the clean slab and the free atom, and is negative where the atom binds. The terrace's hop runs along the step, between the first and second rows behind the edge's own. A barrier for descending counts from the lowest site at the brink, or from the terrace's if the brink has none. An Ehrlich–Schwoebel barrier is the descent's saddle less that of the terrace's hop. In an exchange the adatom takes the place of an atom of the edge, and pushes it out to the step's foot. Exchange on the terrace and along the foot isn't covered, though on some (100) faces it is the terrace's easier move.", "doubts": ["Some of these results are doubtful; see the notes after them."], "energies_eV": {"barrier for hopping on the terrace": {"PBEsol": 0.395, "r²SCAN+rVV10": 0.41, "RPBE": 0.399}, "barrier for hopping along the step's foot": {"PBEsol": 0.782, "r²SCAN+rVV10": 0.775, "RPBE": 0.714}, "barrier for descending by a hop": {"PBEsol": 0.723, "r²SCAN+rVV10": 1.094, "RPBE": 0.838}, "Ehrlich–Schwoebel barrier, by a hop": {"PBEsol": 0.059, "r²SCAN+rVV10": 0.468, "RPBE": 0.17}, "energy at the step's foot, from the terrace": {"PBEsol": -1.075, "r²SCAN+rVV10": -0.983, "RPBE": -0.791}, "adsorption energy at the step's foot": {"PBEsol": -7.25, "r²SCAN+rVV10": -6.485, "RPBE": -5.597}, "adsorption energy in the rearranged structure": {"PBEsol": -8.056}}, "not_found": ["The barrier for descending by exchange isn't given in PBEsol, r²SCAN+rVV10 and RPBE. Its saddle lies 0.20, 0.32 and 0.27 eV above the lowest site, but it begins at another site, and in PBEsol the lowest way to there that was traced takes about 0.40 eV."], "agreement_between_methods": ["The barrier for hopping along the step's foot spans 0.068 eV among these 3 methods, or 9% of their mean size.", "The adsorption energy at the step's foot spans 1.653 eV among these 3 methods, or 26% of their mean size.", "They agree on the sign of each energy that more than one of them gives."], "rates_per_second": {"about": "At 25, 100, 250 and 400 °C, for crossing one copy of that saddle from the site that its barrier counts from, by transition-state theory with no tunnelling or recrossing. Every method takes PBEsol's prefactors, which treat the adatom alone, on a held slab, as a quantum harmonic oscillator. The prefactors haven't been checked against measurements, and an error of 0.1 eV in a barrier changes a rate 49-fold at 25 °C and 5.6-fold at 400 °C.", "hopping on the terrace": {"prefactor": "2.5e12, 2.5e12, 2.5e12, 2.5e12 (from vibrations of 2.8, 2.8 and 4.9 THz at the site, and 3.1 and 5.0 THz across the saddle)", "PBEsol": "5.3e5, 1.2e7, 3.9e8, 2.8e9", "r²SCAN+rVV10": "3.0e5, 7.3e6, 2.8e8, 2.1e9", "RPBE": "4.5e5, 1.0e7, 3.6e8, 2.6e9", "fastest_over_slowest": "1.8, 1.6, 1.4, 1.3"}, "hopping along the step's foot": {"prefactor": "2.5e12, 2.5e12, 2.5e12, 2.5e12 (assumed to be that for hopping on the terrace, so these rates may be tenfold off or more)", "PBEsol": "1.5e-1, 6.9e1, 7.3e4, 3.5e6", "r²SCAN+rVV10": "2.0e-1, 8.6e1, 8.6e4, 3.9e6", "RPBE": "2.1e0, 5.7e2, 3.3e5, 1.1e7", "fastest_over_slowest": "14, 8.3, 4.5, 3.2"}, "descending by a hop": {"prefactor": "2.0e12, 2.0e12, 2.0e12, 2.0e12 (from vibrations of 2.3, 2.7 and 5.2 THz at the site, and 3.3 and 5.0 THz across the saddle)", "PBEsol": "1.2e0, 3.5e2, 2.2e5, 7.8e6", "r²SCAN+rVV10": "6.5e-7, 3.4e-3, 5.8e1, 1.3e4", "RPBE": "1.4e-2, 9.7e0, 1.7e4, 1.1e6", "fastest_over_slowest": "1.9e6, 1.0e5, 3.8e3, 6.0e2"}}, "sites_and_saddles_in_PBEsol": {"terrace site": {"nearest_neighbours_A": "2 Ir at 2.43, 1 Ir at 2.44", "distance_beyond_the_edge's_row_A": -3.75, "height_over_the_edge's_row_A": 1.86, "most_displaced_atom_of_the_slab": "Ir, by 0.20 Å", "adatom's_Bader_charge_e": -0.07, "adatom's_Hirshfeld_moment_muB_along_the_top_layer's": -0.29, "change_in_the_work_function_eV": -0.33, "atoms_around_the_adatom_A": "Ir 0.00 0.00 0.00; Ir -1.47 -0.55 -1.85; Ir 0.01 1.98 -1.42; Ir 1.48 -0.56 -1.85; Ir -2.73 1.81 -1.51; Ir 2.73 1.82 -1.52; Ir 0.01 -2.80 -2.31; Ir 0.01 0.66 -3.88"}, "saddle on the terrace": {"energy_over_the_terrace_site_eV": 0.395, "nearest_neighbours_A": "1 Ir at 2.39, 1 Ir at 2.40", "distance_beyond_the_edge's_row_A": -3.35, "height_over_the_edge's_row_A": 1.96, "most_displaced_atom_of_the_slab": "Ir, by 0.19 Å", "adatom's_Bader_charge_e": -0.08, "adatom's_Hirshfeld_moment_muB_along_the_top_layer's": -0.47, "change_in_the_work_function_eV": -0.32, "adatom's_rough_share_of_the_motion_along_the_path": 0.91, "atoms_around_the_adatom_A": "Ir 0.00 0.00 0.00; Ir 0.76 -0.96 -2.05; Ir -0.75 1.59 -1.64; Ir 1.98 1.41 -1.63; Ir -2.02 -0.83 -2.01; Ir 0.70 3.70 -1.33; Ir 3.42 -0.84 -2.06; Ir -3.43 1.43 -1.68; Ir -0.69 -3.18 -2.48; Ir -0.69 0.28 -4.07"}, "site at the brink": {"energy_over_the_terrace_site_eV": -0.269, "nearest_neighbours_A": "2 Ir at 2.45, 1 Ir at 2.47", "distance_beyond_the_edge's_row_A": -1.48, "height_over_the_edge's_row_A": 1.97, "most_displaced_atom_of_the_slab": "Ir, by 0.11 Å", "adatom's_Bader_charge_e": -0.12, "adatom's_Hirshfeld_moment_muB_along_the_top_layer's": 0.0, "change_in_the_work_function_eV": -0.37, "atoms_around_the_adatom_A": "Ir 0.00 0.00 0.00; Ir 1.42 -0.44 -1.95; Ir -1.42 -0.44 -1.95; Ir 0.00 1.82 -1.67; Ir 0.00 -2.74 -2.41; Mn 2.74 1.87 -1.63; Mn -2.75 1.87 -1.63; Ir 0.00 0.79 -4.03"}, "saddle of the descent by a hop": {"energy_over_the_terrace_site_eV": 0.454, "nearest_neighbours_A": "1 Mn at 2.16, 1 Ir at 2.36", "distance_beyond_the_edge's_row_A": 1.09, "height_over_the_edge's_row_A": 1.26, "most_displaced_atom_of_the_slab": "Mn, by 0.23 Å", "adatom's_Bader_charge_e": -0.24, "adatom's_Hirshfeld_moment_muB_along_the_top_layer's": -0.04, "change_in_the_work_function_eV": -0.12, "adatom's_rough_share_of_the_motion_along_the_path": 0.98, "atoms_around_the_adatom_A": "Ir 0.00 0.00 0.00; Mn -1.33 -0.85 -1.47; Ir 1.72 -0.82 -1.39; Ir 0.23 0.47 -3.25; Ir 0.23 -3.04 -1.76; Ir -2.46 0.49 -3.23; Ir -3.80 -0.85 -1.44"}, "saddle of the descent by exchange, whose barrier isn't given": {"energy_over_the_terrace_site_eV": -0.074, "nearest_neighbours_A": "1 Mn at 2.29, 1 Ir at 2.42, 1 Ir at 2.66", "distance_beyond_the_edge's_row_A": -0.82, "height_over_the_edge's_row_A": 1.77, "most_displaced_atom_of_the_slab": "Mn, by 0.31 Å", "adatom's_Bader_charge_e": -0.28, "adatom's_Hirshfeld_moment_muB_along_the_top_layer's": -0.31, "change_in_the_work_function_eV": -0.22, "adatom's_rough_share_of_the_motion_along_the_path": 0.86, "atoms_around_the_adatom_A": "Ir 0.00 0.00 0.00; Mn -0.78 1.43 -1.61; Ir 0.81 -1.22 -1.93; Ir 1.91 1.07 -1.51; Ir -1.97 -1.07 -1.86; Ir -3.38 1.15 -1.60; Ir -0.65 0.10 -3.89; Ir 3.44 -1.11 -1.94; Ir -0.65 -3.39 -2.33"}, "site at the step's foot": {"energy_over_the_terrace_site_eV": -1.075, "nearest_neighbours_A": "1 Ir at 2.51, 1 Ir at 2.53, 1 Ir at 2.56, 1 Mn at 2.69, 1 Ir at 2.73", "distance_beyond_the_edge's_row_A": 2.33, "height_over_the_edge's_row_A": -0.02, "most_displaced_atom_of_the_slab": "Ir, by 0.11 Å", "adatom's_Bader_charge_e": -0.19, "adatom's_Hirshfeld_moment_muB_along_the_top_layer's": 0.11, "change_in_the_work_function_eV": -0.03, "atoms_around_the_adatom_A": "Ir 0.00 0.00 0.00; Ir -1.13 -2.21 -0.36; Ir 0.19 -1.01 -2.32; Ir -1.20 1.32 -1.83; Mn 1.55 -2.17 -0.32; Ir 1.53 1.30 -1.85; Ir -2.57 -0.99 -2.25; Ir 2.91 -0.98 -2.24; Ir 0.17 3.63 -1.49"}, "saddle along the step's foot": {"energy_over_the_terrace_site_eV": -0.293, "nearest_neighbours_A": "1 Mn at 2.34, 1 Ir at 2.49, 1 Ir at 2.62, 2 Ir at 2.66", "distance_beyond_the_edge's_row_A": 1.59, "height_over_the_edge's_row_A": -0.08, "most_displaced_atom_of_the_slab": "Mn, by 1.09 Å, with its neighbours 1 Ir at 2.34, 1 Ir at 2.46, 1 Ir at 2.53, 1 Ir at 2.66, 1 Ir at 2.75 Å", "adatom's_Bader_charge_e": -0.25, "adatom's_Hirshfeld_moment_muB_along_the_top_layer's": -0.14, "change_in_the_work_function_eV": -0.08, "adatom's_rough_share_of_the_motion_along_the_path": 0.5, "atoms_around_the_adatom_A": "Ir 0.00 0.00 0.00; Mn 0.32 -2.21 0.71; Ir -1.18 -0.27 -2.17; Ir 1.60 -0.26 -2.06; Ir -2.19 -1.50 -0.15; Ir 0.24 2.06 -1.67; Ir 2.75 -1.57 -0.14; Ir 0.23 -2.62 -2.51; Ir -2.50 2.06 -1.72; Ir 2.96 2.06 -1.72; Ir -1.17 -3.84 -0.53"}, "rearranged structure": {"energy_over_the_terrace_site_eV": -1.881, "nearest_neighbours_A": "1 Ir at 2.61, 2 Ir at 2.65, 1 Ir at 2.66, 1 Mn at 2.66, 1 Ir at 2.67, 2 Ir at 2.68", "distance_beyond_the_edge's_row_A": 0.05, "height_over_the_edge's_row_A": 0.03, "most_displaced_atom_of_the_slab": "Mn, by 2.67 Å, with its neighbours 1 Ir at 2.48, 2 Ir at 2.63, 1 Ir at 2.65, 1 Ir at 2.66 Å", "adatom's_Bader_charge_e": -0.21, "adatom's_Hirshfeld_moment_muB_along_the_top_layer's": -0.06, "change_in_the_work_function_eV": -0.08, "atoms_around_the_adatom_A": "Ir 0.00 0.00 0.00; Ir 0.00 -1.08 -2.37; Ir 1.37 1.30 -1.87; Ir -1.36 -2.25 -0.36; Ir -2.66 -0.01 -0.01; Mn -1.35 2.27 0.32; Ir 2.67 -0.04 -0.02; Ir 1.36 -2.27 -0.36; Ir -1.36 1.26 -1.94; Ir 2.72 -1.08 -2.36; Ir -2.72 -1.08 -2.37; Ir 0.00 3.58 -1.51"}}, "clean_surface": {"work_function_eV": {"PBEsol": 5.23, "r²SCAN+rVV10": 5.19, "RPBE": 4.95}, "largest_Hirshfeld_moment_of_an_atom_muB": {"PBEsol": 3.54, "r²SCAN+rVV10": 4.18, "RPBE": 3.86}}, "free_atom": {"moment_muB": {"PBEsol": 3.0, "r²SCAN+rVV10": 3.0, "RPBE": 3.0}}, "notes_on_the_results": {"doubts": ["The search met a structure in which the atom has gone beneath the surface, or displaced or reacted with its atoms, and which is 0.81 eV lower in PBEsol. So any barriers are those of a metastable adatom, and the barrier to that structure, which isn't given in PBEsol, may be lower."]}, "run_times": ["r²SCAN+rVV10 relaxation of a bulk metal in the DFT code (1 atoms): 12 s on 8 vCPUs (AMD EPYC).", "r²SCAN+rVV10 relaxation of a clean slab (96 atoms): 4,884 s on 16 vCPUs (Intel Xeon).", "PBEsol relaxation of a bulk metal in the DFT code (1 atoms): 8 s on 8 vCPUs (AMD EPYC).", "PBEsol relaxation of a clean slab, 2 runs (96 atoms): 198 to 663 s each on 16 vCPUs (AMD EPYC, Intel Xeon).", "search for sites and paths on the learned potential PET-OMat-S v1.0.0 (97 atoms): 384 s on 8 vCPUs (AMD EPYC).", "PBEsol single points that steer the search in the DFT code, 15 runs (97 atoms): 250 to 1,546 s each on 16 vCPUs (AMD EPYC, Intel Xeon).", "search for sites and paths on the learned potential PET-OMat-S v1.0.0, corrected to the DFT points so far, 4 runs (97 atoms): 698 to 1,045 s each on 8 vCPUs (AMD EPYC, Intel Xeon).", "PBEsol points that settle a minimum, and its search for lower states, in the DFT code, 8 runs (97 atoms): 834 to 3,690 s each on 16 vCPUs (AMD EPYC, Intel Xeon).", "PBEsol points that settle a saddle, and its search for lower states, in the DFT code, 11 runs (97 atoms): 671 to 6,950 s each on 16 vCPUs (AMD EPYC, Intel Xeon, Intel Xeon 6975P-C).", "search for sites and paths on the learned potential PET-OMat-S v1.0.0, corrected to the DFT points so far (97 atoms): 332 s on 16 vCPUs (AMD EPYC).", "search for sites and paths on the learned potential PET-OMAD-S v1.0.0, corrected to the DFT points so far, 4 runs (97 atoms): 337 to 693 s each on 8 vCPUs (AMD EPYC, Intel Xeon).", "PBEsol single point of a clean slab, with the search for lower states, in the DFT code (96 atoms): 791 s on 16 vCPUs (AMD EPYC).", "PBEsol states of a free atom in the DFT code (1 atoms): 30 s on 8 vCPUs (AMD EPYC).", "PBEsol single points for the adatom's vibrations in the DFT code, 4 runs (97 atoms): 824 to 1,680 s each on 16 vCPUs (AMD EPYC 9755, Intel Xeon).", "r²SCAN+rVV10 single point of a clean slab, with the search for lower states, in the DFT code (96 atoms): 116 s on one H100.", "r²SCAN+rVV10 states of a free atom in the DFT code (1 atoms): 242 s on 8 vCPUs (AMD EPYC).", "r²SCAN+rVV10 points that settle a minimum, and its search for lower states, in the DFT code, 3 runs (97 atoms): 2,329 to 4,083 s each on 32 vCPUs (AMD EPYC, Intel Xeon).", "r²SCAN+rVV10 points that settle a saddle, and its search for lower states, in the DFT code, 6 runs (97 atoms): 2,581 to 12,641 s each on 32 vCPUs (AMD EPYC, Intel Xeon).", "RPBE relaxation of a bulk metal in the DFT code (1 atoms): 9 s on 8 vCPUs (AMD EPYC).", "RPBE relaxation of a clean slab, 2 runs (96 atoms): 483 to 902 s each on 16 vCPUs (AMD EPYC 9755, Intel Xeon).", "RPBE single point of a clean slab, with the search for lower states, in the DFT code (96 atoms): 1,087 s on 16 vCPUs (AMD EPYC).", "RPBE states of a free atom in the DFT code (1 atoms): 49 s on 8 vCPUs (AMD EPYC).", "RPBE points that settle a minimum, and its search for lower states, in the DFT code, 3 runs (97 atoms): 1,002 to 2,561 s each on 16 vCPUs (AMD EPYC, Intel Xeon).", "RPBE points that settle a saddle, and its search for lower states, in the DFT code, 6 runs (97 atoms): 1,148 to 4,561 s each on 16 vCPUs (AMD EPYC, Intel Xeon).", "r²SCAN+rVV10 points that settle a minimum, and its search for lower states, in the DFT code, 2 runs (97 atoms): 134 to 178 s each on one H100.", "RPBE points that settle a minimum, and its search for lower states, in the DFT code, 2 runs (97 atoms): 58 s each on one H100."]}